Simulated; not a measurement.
{"formula": "Ti4Nb4Rh", "space_group": "I4/mmm", "property": "plasma frequency and Fermi velocity", "method": {"name": "r²SCAN", "program": "The DFT code and BoltzTraP2 26.3.1", "known_error": "In our tests on 28 metals, its plasma frequencies missed the measured ones by 13% in the median and were mostly too high, most of all in the magnets Fe and FeSn, at 1.7 and 2.6 times the measured."}, "notes": ["BoltzTraP2 interpolated the bands from 357 irreducible k-points. The sums over the Fermi surface are at 300 K, without spin–orbit coupling. The plasma frequency is Drude's, unscreened. All electrons are taken to have one mean free path λ, which isn't calculated. Correlations that make electrons heavier are left out."], "structure": {"cell": {"a": 9.726, "c": 3.203}, "sites": [["Ti", "8h", 0.3412, 0.3412, 0], ["Nb", "8i", 0.3337, 0, 0], ["Rh", "2a", 0, 0, 0]], "relaxed_in": "r²SCAN", "starting_structure": "a calculated one from the Alexandria database"}, "values": {"plasma_frequency_eV": 3.77, "rms_fermi_velocity_1e5_m_per_s": 2.51, "resistivity_times_mean_free_path_1e-16_ohm_m2": 9.4, "lowest_plasma_frequency_eV": 2.92, "highest_plasma_frequency_eV": 5.05, "resistivity_times_mean_free_path_along_best_axis_1e-16_ohm_m2": 5.41, "resistivity_times_mean_free_path_along_worst_axis_1e-16_ohm_m2": 14.9}, "ground_state": {"method": "r²SCAN", "program": "dft", "energy_above_hull_meV_per_atom": 40, "magnetic_order": "none"}, "notes_on_the_results": {"notes": ["The plasma frequency is 2.92 eV in the ab plane and 5.05 along c, with a root mean square of 3.77. On their own k-mesh, these sums have 1.45 states per eV and atom at the Fermi level.", "The resistivity times λ is 14.9 × 10⁻¹⁶ Ω m² in the ab plane and 5.41 along c, with a harmonic mean of 9.40."]}, "run_times": {"this_property": ["r²SCAN single point with band energies (9 atoms, 375 k-points, bands at 78 k-points): 18 s on 4 vCPUs (AMD EPYC).", "r²SCAN single point with band energies, 4 runs (9 atoms, 375 k-points): from 9 s (bands at 150 k-points) to 12 s (bands at 320 k-points) on 16 vCPUs (AMD EPYC), summing to 43 s.", "BoltzTraP2, band interpolation and Boltzmann transport, 3 runs (9 atoms, 11 bands): from 4 s (78 irreducible k-points) to 6 s (357 irreducible k-points) on 4 vCPUs (AMD EPYC), summing to 14 s.", "Together these used 14 vCPU-minutes."]}}